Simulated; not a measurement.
{"series": "On surfaces of Al₂O₃ that end in a halide, a metal atom takes 3 C₂H₅ in exchange for the surface's halide", "what_changes": "the face or the site", "about": "These values are gathered from the members' own records, and the series may have further members that aren't given here. A pair of members is compared in the methods that have both. The methods disagree on it if two put it in opposite orders, each by more than any stated margin, and it's otherwise too close to tell if one is within that margin. Signs are counted likewise. A percentage is null where the mean size is within the margin. Agreement between methods doesn't show that they're right.", "quantities": [{"quantity": "the energy to take up the last ligand from its acid, in eV", "methods_and_checks": ["A model of a step in thermal atomic layer etching. Materials and reagents are varied systematically, so this pair needn't be a known or workable etch. Each value is the energy of its equation's right side less the left, so a large positive one is a very unfavourable step. What isn't in square brackets is a gas. Each gas is the one written molecule, though some would condense or form dimers, as those of Al and Ga do strongly. Plane-wave PAW DFT, with no zero-point terms. Learned potentials proposed the structures, r²SCAN+rVV10 converged them, and any other method is a single point on those. RPBE has no dispersion term, so can put a state that dispersion binds, as it does a large adsorbed molecule, far too high. This sort missed our check against the temperatures at which chlorosilanes and TiCl₄ begin to etch fluoride powders, which tests only an order. Over 17 cases, the energy of an atom's whole removal from one flat face in r²SCAN+rVV10 put 28 of 38 like pairs (74%) in the measured order, where the mark was 75% and chance gives 50%. Those cases rest on seven slabs, and no other ligand or sort of surface was tested. With two or more ligands on the atom, one search alone can miss a far lower form. "], "members": [{"member": "amorphous Al₂O₃ with 7.2 F per nm²", "note": "[Al with 2 C₂H₅] + C₂H₆ → [Al with 3 C₂H₅] + HF. With 2 C₂H₅, the Al atom has moved 2.7 Å from its site. With 3 C₂H₅, the Al atom has moved 2.3 Å from its site. With 3 C₂H₅, a ligand is mainly bonded to a neighbouring Al atom. By a learned potential, the surface with 3 C₂H₅ on its Al atom and 3 F fewer is metastable by about 1.0 eV. The whole face can rebuild to a lower form. Its own record lists a doubt.", "r²SCAN+rVV10": 2.97, "HSE06-D3(BJ)": 2.73, "rev-vdW-DF2": 2.77, "RPBE": 3.07, "ωB97M-V": 2.85}, {"member": "fluorinated α-Al₂O₃(0001), with 10.2 F per nm²", "note": "[Al with 2 C₂H₅] + C₂H₆ → [Al with 3 C₂H₅] + HF. It starts from a rebuilt surface, 0.97 eV below the prepared one in r²SCAN+rVV10, in which the Al atom has moved 5.5 Å and has 3 F and 3 O as neighbours. With 2 C₂H₅, the Al atom has moved 2.1 Å from its place in the rebuilt surface. With 3 C₂H₅, the Al atom has moved 2.2 Å from its place in the rebuilt surface. By a learned potential, the surface with 3 C₂H₅ on its Al atom and 3 F fewer is metastable by about 1.8 eV. Its own record lists a doubt.", "r²SCAN+rVV10": 2.5, "HSE06-D3(BJ)": 2.29, "rev-vdW-DF2": 2.36, "RPBE": 2.74, "ωB97M-V": 2.4}, {"member": "fluorinated α-Al₂O₃(0001), with 15.3 F per nm²", "note": "[Al with 2 C₂H₅] + C₂H₆ → [Al with 3 C₂H₅] + HF. With 3 C₂H₅, the Al atom has moved 3.6 Å from its site, and is already partly removed. Its own record lists a doubt.", "r²SCAN+rVV10": 3.32, "HSE06-D3(BJ)": 3.11, "rev-vdW-DF2": 2.75, "RPBE": 1.83, "ωB97M-V": 3.14}], "agreement": {"margin": 0.03, "all methods but RPBE": {"on_each_member's_sign": {"agree": 3, "disagree": 0}, "on_each_pair's_order": {"agree": 2, "disagree": 0, "too_close_to_tell": 1}}, "all methods": {"on_each_member's_sign": {"agree": 3, "disagree": 0}, "on_each_pair's_order": {"agree": 1, "disagree": 2}}, "HSE06-D3(BJ) against r²SCAN+rVV10": {"on_each_member's_sign": {"agree": 3, "disagree": 0}, "on_each_pair's_order": {"agree": 3, "disagree": 0}, "mean_difference": -0.22, "mean_absolute_difference_as_percent_of_the_mean_size": 7.5, "mean_absolute_difference_in_changes_between_members_as_percent_of_their_mean_size": 3.7}, "rev-vdW-DF2 against r²SCAN+rVV10": {"on_each_member's_sign": {"agree": 3, "disagree": 0}, "on_each_pair's_order": {"agree": 2, "disagree": 0, "too_close_to_tell": 1}, "mean_difference": -0.303, "mean_absolute_difference_as_percent_of_the_mean_size": 10.4, "mean_absolute_difference_in_changes_between_members_as_percent_of_their_mean_size": 52.4}, "ωB97M-V against r²SCAN+rVV10": {"on_each_member's_sign": {"agree": 3, "disagree": 0}, "on_each_pair's_order": {"agree": 3, "disagree": 0}, "mean_difference": -0.133, "mean_absolute_difference_as_percent_of_the_mean_size": 4.6, "mean_absolute_difference_in_changes_between_members_as_percent_of_their_mean_size": 9.8}, "RPBE against r²SCAN+rVV10": {"on_each_member's_sign": {"agree": 3, "disagree": 0}, "on_each_pair's_order": {"agree": 1, "disagree": 2}, "mean_difference": -0.383, "mean_absolute_difference_as_percent_of_the_mean_size": 20.8, "mean_absolute_difference_in_changes_between_members_as_percent_of_their_mean_size": 211.0}}}, {"quantity": "the energy for the atom to leave with its ligands, in eV", "methods_and_checks": ["A model of a step in thermal atomic layer etching. Materials and reagents are varied systematically, so this pair needn't be a known or workable etch. Each value is the energy of its equation's right side less the left, so a large positive one is a very unfavourable step. What isn't in square brackets is a gas. Each gas is the one written molecule, though some would condense or form dimers, as those of Al and Ga do strongly. Plane-wave PAW DFT, with no zero-point terms. Learned potentials proposed the structures, r²SCAN+rVV10 converged them, and any other method is a single point on those. RPBE has no dispersion term, so can put a state that dispersion binds, as it does a large adsorbed molecule, far too high. This sort missed our check against the temperatures at which chlorosilanes and TiCl₄ begin to etch fluoride powders, which tests only an order. Over 17 cases, the energy of an atom's whole removal from one flat face in r²SCAN+rVV10 put 28 of 38 like pairs (74%) in the measured order, where the mark was 75% and chance gives 50%. Those cases rest on seven slabs, and no other ligand or sort of surface was tested. With two or more ligands on the atom, one search alone can miss a far lower form. "], "members": [{"member": "amorphous Al₂O₃ with 7.2 F per nm²", "note": "[Al with 3 C₂H₅] → [vacancy] + Al(C₂H₅)₃. With 3 C₂H₅, the Al atom has moved 2.3 Å from its site. With 3 C₂H₅, a ligand is mainly bonded to a neighbouring Al atom. By a learned potential, the surface with 3 C₂H₅ on its Al atom and 3 F fewer is metastable by about 1.0 eV. The whole face can rebuild to a lower form. Its own record lists a doubt.", "r²SCAN+rVV10": 2.19, "HSE06-D3(BJ)": 2.27, "rev-vdW-DF2": 1.88, "RPBE": 0.37, "ωB97M-V": 2.23}, {"member": "fluorinated α-Al₂O₃(0001), with 10.2 F per nm²", "note": "[Al with 3 C₂H₅] → [vacancy] + Al(C₂H₅)₃. It starts from a rebuilt surface, 0.97 eV below the prepared one in r²SCAN+rVV10, in which the Al atom has moved 5.5 Å and has 3 F and 3 O as neighbours. With 3 C₂H₅, the Al atom has moved 2.2 Å from its place in the rebuilt surface. By a learned potential, the surface with 3 C₂H₅ on its Al atom and 3 F fewer is metastable by about 1.8 eV. Its own record lists a doubt.", "r²SCAN+rVV10": 2.95, "HSE06-D3(BJ)": 3.08, "rev-vdW-DF2": 2.61, "RPBE": 1.04, "ωB97M-V": 2.9}, {"member": "fluorinated α-Al₂O₃(0001), with 15.3 F per nm²", "note": "[Al with 3 C₂H₅] → [vacancy] + Al(C₂H₅)₃. With 3 C₂H₅, the Al atom has moved 3.6 Å from its site, and is already partly removed. Its own record lists a doubt.", "r²SCAN+rVV10": 0.96, "HSE06-D3(BJ)": 0.99, "rev-vdW-DF2": 0.71, "RPBE": -0.76, "ωB97M-V": 1.02}], "agreement": {"margin": 0.03, "all methods but RPBE": {"on_each_member's_sign": {"agree": 3, "disagree": 0}, "on_each_pair's_order": {"agree": 3, "disagree": 0}}, "all methods": {"on_each_member's_sign": {"agree": 2, "disagree": 1}, "on_each_pair's_order": {"agree": 3, "disagree": 0}}, "HSE06-D3(BJ) against r²SCAN+rVV10": {"on_each_member's_sign": {"agree": 3, "disagree": 0}, "on_each_pair's_order": {"agree": 3, "disagree": 0}, "mean_difference": 0.08, "mean_absolute_difference_as_percent_of_the_mean_size": 3.9, "mean_absolute_difference_in_changes_between_members_as_percent_of_their_mean_size": 5.0}, "rev-vdW-DF2 against r²SCAN+rVV10": {"on_each_member's_sign": {"agree": 3, "disagree": 0}, "on_each_pair's_order": {"agree": 3, "disagree": 0}, "mean_difference": -0.3, "mean_absolute_difference_as_percent_of_the_mean_size": 14.8, "mean_absolute_difference_in_changes_between_members_as_percent_of_their_mean_size": 4.5}, "ωB97M-V against r²SCAN+rVV10": {"on_each_member's_sign": {"agree": 3, "disagree": 0}, "on_each_pair's_order": {"agree": 3, "disagree": 0}, "mean_difference": 0.0167, "mean_absolute_difference_as_percent_of_the_mean_size": 2.5, "mean_absolute_difference_in_changes_between_members_as_percent_of_their_mean_size": 5.5}, "RPBE against r²SCAN+rVV10": {"on_each_member's_sign": {"agree": 2, "disagree": 1}, "on_each_pair's_order": {"agree": 3, "disagree": 0}, "mean_difference": -1.82, "mean_absolute_difference_as_percent_of_the_mean_size": 89.3, "mean_absolute_difference_in_changes_between_members_as_percent_of_their_mean_size": 9.5}}}, {"quantity": "the energy of the whole removal from this site, in eV", "methods_and_checks": ["A model of a step in thermal atomic layer etching. Materials and reagents are varied systematically, so this pair needn't be a known or workable etch. Each value is the energy of its equation's right side less the left, so a large positive one is a very unfavourable step. What isn't in square brackets is a gas. Each gas is the one written molecule, though some would condense or form dimers, as those of Al and Ga do strongly. Plane-wave PAW DFT, with no zero-point terms. Learned potentials proposed the structures, r²SCAN+rVV10 converged them, and any other method is a single point on those. RPBE has no dispersion term, so can put a state that dispersion binds, as it does a large adsorbed molecule, far too high. This sort missed our check against the temperatures at which chlorosilanes and TiCl₄ begin to etch fluoride powders, which tests only an order. Over 17 cases, the energy of an atom's whole removal from one flat face in r²SCAN+rVV10 put 28 of 38 like pairs (74%) in the measured order, where the mark was 75% and chance gives 50%. Those cases rest on seven slabs, and no other ligand or sort of surface was tested. With two or more ligands on the atom, one search alone can miss a far lower form. "], "members": [{"member": "amorphous Al₂O₃ with 7.2 F per nm²", "note": "[surface] + 3 C₂H₆ → [vacancy] + Al(C₂H₅)₃ + 3 HF. The whole face can rebuild to a lower form. Its own record lists a doubt.", "r²SCAN+rVV10": 9.59, "HSE06-D3(BJ)": 9.08, "rev-vdW-DF2": 8.75, "RPBE": 7.75, "ωB97M-V": 9.23}, {"member": "fluorinated α-Al₂O₃(0001), with 10.2 F per nm²", "note": "[surface] + 3 C₂H₆ → [vacancy] + Al(C₂H₅)₃ + 3 HF. It starts from a rebuilt surface, 0.97 eV below the prepared one in r²SCAN+rVV10, in which the Al atom has moved 5.5 Å and has 3 F and 3 O as neighbours. Its own record lists a doubt.", "r²SCAN+rVV10": 10.72, "HSE06-D3(BJ)": 10.16, "rev-vdW-DF2": 9.88, "RPBE": 8.85, "ωB97M-V": 10.38}, {"member": "fluorinated α-Al₂O₃(0001), with 15.3 F per nm²", "note": "[surface] + 3 C₂H₆ → [vacancy] + Al(C₂H₅)₃ + 3 HF. Its own record lists a doubt.", "r²SCAN+rVV10": 11.12, "HSE06-D3(BJ)": 10.47, "rev-vdW-DF2": 10.0, "RPBE": 8.44, "ωB97M-V": 10.75}], "agreement": {"margin": 0.03, "all methods but RPBE": {"on_each_member's_sign": {"agree": 3, "disagree": 0}, "on_each_pair's_order": {"agree": 3, "disagree": 0}}, "all methods": {"on_each_member's_sign": {"agree": 3, "disagree": 0}, "on_each_pair's_order": {"agree": 2, "disagree": 1}}, "HSE06-D3(BJ) against r²SCAN+rVV10": {"on_each_member's_sign": {"agree": 3, "disagree": 0}, "on_each_pair's_order": {"agree": 3, "disagree": 0}, "mean_difference": -0.573, "mean_absolute_difference_as_percent_of_the_mean_size": 5.5, "mean_absolute_difference_in_changes_between_members_as_percent_of_their_mean_size": 9.2}, "rev-vdW-DF2 against r²SCAN+rVV10": {"on_each_member's_sign": {"agree": 3, "disagree": 0}, "on_each_pair's_order": {"agree": 3, "disagree": 0}, "mean_difference": -0.933, "mean_absolute_difference_as_percent_of_the_mean_size": 8.9, "mean_absolute_difference_in_changes_between_members_as_percent_of_their_mean_size": 18.3}, "ωB97M-V against r²SCAN+rVV10": {"on_each_member's_sign": {"agree": 3, "disagree": 0}, "on_each_pair's_order": {"agree": 3, "disagree": 0}, "mean_difference": -0.357, "mean_absolute_difference_as_percent_of_the_mean_size": 3.4, "mean_absolute_difference_in_changes_between_members_as_percent_of_their_mean_size": 2.0}, "RPBE against r²SCAN+rVV10": {"on_each_member's_sign": {"agree": 3, "disagree": 0}, "on_each_pair's_order": {"agree": 2, "disagree": 1}, "mean_difference": -2.13, "mean_absolute_difference_as_percent_of_the_mean_size": 20.3, "mean_absolute_difference_in_changes_between_members_as_percent_of_their_mean_size": 54.9}}}, {"quantity": "the energy to take up the last ligand from another reagent, in eV", "methods_and_checks": ["A model of a step in thermal atomic layer etching. Materials and reagents are varied systematically, so this pair needn't be a known or workable etch. Each value is the energy of its equation's right side less the left, so a large positive one is a very unfavourable step. What isn't in square brackets is a gas. Each gas is the one written molecule, though some would condense or form dimers, as those of Al and Ga do strongly. Plane-wave PAW DFT, with no zero-point terms. Learned potentials proposed the structures, r²SCAN+rVV10 converged them, and any other method is a single point on those. RPBE has no dispersion term, so can put a state that dispersion binds, as it does a large adsorbed molecule, far too high. This sort missed our check against the temperatures at which chlorosilanes and TiCl₄ begin to etch fluoride powders, which tests only an order. Over 17 cases, the energy of an atom's whole removal from one flat face in r²SCAN+rVV10 put 28 of 38 like pairs (74%) in the measured order, where the mark was 75% and chance gives 50%. Those cases rest on seven slabs, and no other ligand or sort of surface was tested. With two or more ligands on the atom, one search alone can miss a far lower form. "], "members": [{"member": "amorphous Al₂O₃ with 7.2 F per nm²", "note": "[Al with 2 C₂H₅] + Zn(C₂H₅)₂ → [Al with 3 C₂H₅] + ZnF(C₂H₅). With 2 C₂H₅, the Al atom has moved 2.7 Å from its site. With 3 C₂H₅, the Al atom has moved 2.3 Å from its site. With 3 C₂H₅, a ligand is mainly bonded to a neighbouring Al atom. By a learned potential, the surface with 3 C₂H₅ on its Al atom and 3 F fewer is metastable by about 1.0 eV. The whole face can rebuild to a lower form. Its own record lists a doubt.", "r²SCAN+rVV10": 1.65, "HSE06-D3(BJ)": 1.51, "rev-vdW-DF2": 1.5, "RPBE": 1.79, "ωB97M-V": 1.59}, {"member": "fluorinated α-Al₂O₃(0001), with 10.2 F per nm²", "note": "[Al with 2 C₂H₅] + Zn(C₂H₅)₂ → [Al with 3 C₂H₅] + ZnF(C₂H₅). It starts from a rebuilt surface, 0.97 eV below the prepared one in r²SCAN+rVV10, in which the Al atom has moved 5.5 Å and has 3 F and 3 O as neighbours. With 2 C₂H₅, the Al atom has moved 2.1 Å from its place in the rebuilt surface. With 3 C₂H₅, the Al atom has moved 2.2 Å from its place in the rebuilt surface. By a learned potential, the surface with 3 C₂H₅ on its Al atom and 3 F fewer is metastable by about 1.8 eV. Its own record lists a doubt.", "r²SCAN+rVV10": 1.18, "HSE06-D3(BJ)": 1.07, "rev-vdW-DF2": 1.1, "RPBE": 1.45, "ωB97M-V": 1.14}, {"member": "fluorinated α-Al₂O₃(0001), with 15.3 F per nm²", "note": "[Al with 2 C₂H₅] + Zn(C₂H₅)₂ → [Al with 3 C₂H₅] + ZnF(C₂H₅). With 3 C₂H₅, the Al atom has moved 3.6 Å from its site, and is already partly removed. Its own record lists a doubt.", "r²SCAN+rVV10": 2.0, "HSE06-D3(BJ)": 1.89, "rev-vdW-DF2": 1.48, "RPBE": 0.55, "ωB97M-V": 1.88}], "agreement": {"margin": 0.03, "all methods but RPBE": {"on_each_member's_sign": {"agree": 3, "disagree": 0}, "on_each_pair's_order": {"agree": 2, "disagree": 0, "too_close_to_tell": 1}}, "all methods": {"on_each_member's_sign": {"agree": 3, "disagree": 0}, "on_each_pair's_order": {"agree": 1, "disagree": 2}}, "HSE06-D3(BJ) against r²SCAN+rVV10": {"on_each_member's_sign": {"agree": 3, "disagree": 0}, "on_each_pair's_order": {"agree": 3, "disagree": 0}, "mean_difference": -0.12, "mean_absolute_difference_as_percent_of_the_mean_size": 7.5, "mean_absolute_difference_in_changes_between_members_as_percent_of_their_mean_size": 3.7}, "rev-vdW-DF2 against r²SCAN+rVV10": {"on_each_member's_sign": {"agree": 3, "disagree": 0}, "on_each_pair's_order": {"agree": 2, "disagree": 0, "too_close_to_tell": 1}, "mean_difference": -0.25, "mean_absolute_difference_as_percent_of_the_mean_size": 15.5, "mean_absolute_difference_in_changes_between_members_as_percent_of_their_mean_size": 53.7}, "ωB97M-V against r²SCAN+rVV10": {"on_each_member's_sign": {"agree": 3, "disagree": 0}, "on_each_pair's_order": {"agree": 3, "disagree": 0}, "mean_difference": -0.0733, "mean_absolute_difference_as_percent_of_the_mean_size": 4.6, "mean_absolute_difference_in_changes_between_members_as_percent_of_their_mean_size": 9.8}, "RPBE against r²SCAN+rVV10": {"on_each_member's_sign": {"agree": 3, "disagree": 0}, "on_each_pair's_order": {"agree": 1, "disagree": 2}, "mean_difference": -0.347, "mean_absolute_difference_as_percent_of_the_mean_size": 38.5, "mean_absolute_difference_in_changes_between_members_as_percent_of_their_mean_size": 209.8}}}, {"quantity": "the energy of the whole removal from this site by that reagent, in eV", "methods_and_checks": ["A model of a step in thermal atomic layer etching. Materials and reagents are varied systematically, so this pair needn't be a known or workable etch. Each value is the energy of its equation's right side less the left, so a large positive one is a very unfavourable step. What isn't in square brackets is a gas. Each gas is the one written molecule, though some would condense or form dimers, as those of Al and Ga do strongly. Plane-wave PAW DFT, with no zero-point terms. Learned potentials proposed the structures, r²SCAN+rVV10 converged them, and any other method is a single point on those. RPBE has no dispersion term, so can put a state that dispersion binds, as it does a large adsorbed molecule, far too high. This sort missed our check against the temperatures at which chlorosilanes and TiCl₄ begin to etch fluoride powders, which tests only an order. Over 17 cases, the energy of an atom's whole removal from one flat face in r²SCAN+rVV10 put 28 of 38 like pairs (74%) in the measured order, where the mark was 75% and chance gives 50%. Those cases rest on seven slabs, and no other ligand or sort of surface was tested. With two or more ligands on the atom, one search alone can miss a far lower form. "], "members": [{"member": "amorphous Al₂O₃ with 7.2 F per nm²", "note": "[surface] + 3 Zn(C₂H₅)₂ → [vacancy] + Al(C₂H₅)₃ + 3 ZnF(C₂H₅). The whole face can rebuild to a lower form. Its own record lists a doubt.", "r²SCAN+rVV10": 5.63, "HSE06-D3(BJ)": 5.43, "rev-vdW-DF2": 4.95, "RPBE": 3.9, "ωB97M-V": 5.45}, {"member": "fluorinated α-Al₂O₃(0001), with 10.2 F per nm²", "note": "[surface] + 3 Zn(C₂H₅)₂ → [vacancy] + Al(C₂H₅)₃ + 3 ZnF(C₂H₅). It starts from a rebuilt surface, 0.97 eV below the prepared one in r²SCAN+rVV10, in which the Al atom has moved 5.5 Å and has 3 F and 3 O as neighbours. Its own record lists a doubt.", "r²SCAN+rVV10": 6.77, "HSE06-D3(BJ)": 6.51, "rev-vdW-DF2": 6.08, "RPBE": 5.01, "ωB97M-V": 6.59}, {"member": "fluorinated α-Al₂O₃(0001), with 15.3 F per nm²", "note": "[surface] + 3 Zn(C₂H₅)₂ → [vacancy] + Al(C₂H₅)₃ + 3 ZnF(C₂H₅). Its own record lists a doubt.", "r²SCAN+rVV10": 7.17, "HSE06-D3(BJ)": 6.82, "rev-vdW-DF2": 6.2, "RPBE": 4.59, "ωB97M-V": 6.96}], "agreement": {"margin": 0.03, "all methods but RPBE": {"on_each_member's_sign": {"agree": 3, "disagree": 0}, "on_each_pair's_order": {"agree": 3, "disagree": 0}}, "all methods": {"on_each_member's_sign": {"agree": 3, "disagree": 0}, "on_each_pair's_order": {"agree": 2, "disagree": 1}}, "HSE06-D3(BJ) against r²SCAN+rVV10": {"on_each_member's_sign": {"agree": 3, "disagree": 0}, "on_each_pair's_order": {"agree": 3, "disagree": 0}, "mean_difference": -0.27, "mean_absolute_difference_as_percent_of_the_mean_size": 4.1, "mean_absolute_difference_in_changes_between_members_as_percent_of_their_mean_size": 9.7}, "rev-vdW-DF2 against r²SCAN+rVV10": {"on_each_member's_sign": {"agree": 3, "disagree": 0}, "on_each_pair's_order": {"agree": 3, "disagree": 0}, "mean_difference": -0.78, "mean_absolute_difference_as_percent_of_the_mean_size": 12.0, "mean_absolute_difference_in_changes_between_members_as_percent_of_their_mean_size": 18.8}, "ωB97M-V against r²SCAN+rVV10": {"on_each_member's_sign": {"agree": 3, "disagree": 0}, "on_each_pair's_order": {"agree": 3, "disagree": 0}, "mean_difference": -0.19, "mean_absolute_difference_as_percent_of_the_mean_size": 2.9, "mean_absolute_difference_in_changes_between_members_as_percent_of_their_mean_size": 1.9}, "RPBE against r²SCAN+rVV10": {"on_each_member's_sign": {"agree": 3, "disagree": 0}, "on_each_pair's_order": {"agree": 2, "disagree": 1}, "mean_difference": -2.02, "mean_absolute_difference_as_percent_of_the_mean_size": 31.0, "mean_absolute_difference_in_changes_between_members_as_percent_of_their_mean_size": 55.2}}}]}